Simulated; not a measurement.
{"formula": "Sr6CaZr(BO3)6", "space_group": "R-3", "property": "Seebeck coefficient against doping and temperature", "of": {"carriers": "holes"}, "method": {"name": "Boltzmann equation at a constant relaxation time, on HSE06's bands with spin–orbit coupling, as our own script fitted them to its levels and r²SCAN's", "program": "The DFT code and BoltzTraP2 26.3.1", "known_error": "In our only tests with gaps over 1 eV in r²SCAN, on three oxides and TiCoSb, whose gaps reach 2.2 eV, it fell short of all 14 measured coefficients, typically by a third."}, "notes": ["BoltzTraP2 interpolated the bands from 48 k-points that symmetry leaves distinct, and misses further points near the edges by about 2 meV.", "Each mass is that of one parabolic band with as many holes and the same conductivity or Seebeck coefficient.", "The values without an axis are for grains of all orientations side by side.", "While one sign of carrier conducts, the coefficient depends on how the relaxation time changes with energy, and not on its length. The second set of values has scattering in proportion to the density of states, which in doped crystals missed measurements by more, nearly always falling short, and sometimes had the wrong sign.", "Doping only moves the Fermi level in the static crystal's bands, which is crude at 10²¹ per cm³. Phonon drag and polarons are left out, and whether the crystal can be so doped or so heated isn't calculated.", "The remaining notes are on the crystal's structure and ground state.", "The gap in r²SCAN is typically 20 to 30% too narrow, by our tests."], "caution": "Some of these results are doubtful; see the notes after them.", "values": {"net_doping_per_cm3": [1e+18, 1e+19, 1e+20, 1e+21], "seebeck_coefficient_microvolt_per_K": {"300 K": [766, 568, 368, 164], "600 K": [812, 614, 416, 216], "900 K": [849, 650, 452, 254]}, "seebeck_coefficient_with_scattering_by_density_of_states_microvolt_per_K": {"300 K": [774, 575, 376, 170], "600 K": [810, 611, 413, 212], "900 K": [850, 652, 454, 256]}, "seebeck_coefficient_by_axis_microvolt_per_K": {"a": {"300 K": [774, 575, 376, 173], "600 K": [824, 626, 427, 229], "900 K": [860, 662, 463, 265]}, "c": {"300 K": [760, 562, 363, 157], "600 K": [802, 604, 405, 205], "900 K": [838, 640, 441, 243]}}, "conductivity_over_relaxation_time_1e18_per_ohm_m_s": {"300 K": [0.0031, 0.031, 0.3, 2.8], "600 K": [0.0019, 0.019, 0.19, 1.7], "900 K": [0.0013, 0.013, 0.13, 1.2]}, "conductivity_over_relaxation_time_by_axis_1e18_per_ohm_m_s": {"a": {"300 K": [0.002, 0.02, 0.2, 1.8], "600 K": [0.0013, 0.013, 0.13, 1.2], "900 K": [0.00096, 0.0096, 0.096, 0.91]}, "c": {"300 K": [0.0053, 0.053, 0.52, 4.7], "600 K": [0.003, 0.03, 0.3, 2.7], "900 K": [0.002, 0.02, 0.2, 1.9]}}, "fermi_level_below_the_valence_band_top_eV": {"300 K": [-0.19, -0.13, -0.07, 0.0], "600 K": [-0.42, -0.3, -0.18, -0.06], "900 K": [-0.67, -0.49, -0.31, -0.13]}, "conductivity_mass_in_electron_masses": {"300 K": [9.2, 9.2, 9.3, 10], "600 K": [15, 15, 15, 17], "900 K": [21, 22, 22, 23]}, "seebeck_mass_in_electron_masses": {"300 K": [8.3, 8.2, 8.1, 6.9], "600 K": [5.9, 5.9, 5.9, 5.5], "900 K": [5.2, 5.2, 5.2, 5.0]}, "highest_power_factor_over_relaxation_time_1e10_W_per_m_K2_s": {"300 K": 7.8, "600 K": 8.0, "900 K": 7.9}, "doping_at_that_power_factor_per_cm3": {"300 K": 7e+20, "600 K": 1e+21, "900 K": 1e+21}, "seebeck_coefficient_at_that_power_factor_microvolt_per_K": {"300 K": 196, "600 K": 216, "900 K": 254}, "gap_of_these_bands_eV": 6.07}, "structure": {"cell": {"a": 12.298, "c": 9.349}, "sites": [["Sr", "18f", 0.0365, 0.4664, 0.3133], ["Ca", "3a", 0, 0, 0], ["Zr", "3b", 0, 0, 0.5], ["B", "18f", 0.0598, 0.1968, 0.2371], ["O", "18f", 0.006, 0.264, 0.1906], ["O", "18f", 0.0353, 0.8673, 0.1531], ["O", "18f", 0.0449, 0.1601, 0.3819]], "relaxed_in": "r²SCAN", "starting_structure": "a calculated one from the Materials Cloud three-dimensional crystals database, as copied in the data set Massive Atomic Diversity"}, "ground_state": {"method": "r²SCAN", "program": "dft", "energy_above_hull_meV_per_atom": 0, "magnetic_order": "none"}, "notes_on_the_results": {"notes": ["The holes are so heavy that they may hop rather than move in bands, which the calculation assumes.", "The bands are r²SCAN's, corrected by a fit to HSE06's own levels at 36 k-points. Near the edges the fit misses a point that is left out of it by about 6 meV, on average.", "The bands have a gap of 6.07 eV, against a gap of 4.86 eV in r²SCAN with spin–orbit coupling.", "Within 0.3 eV of their top, the valence bands have maxima at the zone-boundary point k = (0, 1, 0.5) (one valley), at the zone-boundary point k = (0, 1, 0.5) (one valley, 0.02 eV lower), at a point near k = (0, 0, 0.35) (2 valleys, 0.09 eV lower), at Γ (one valley, 0.11 eV lower) and further off at other points. Here k is in the reciprocal axes of the conventional cell. Valleys with a barrier of under 15 meV between them count as one.", "The highest power factor is sought among the dopings of 10¹⁷ to 10²¹ per cm³ that give the coefficient the carriers' own sign, and leave the Fermi level within 0.5 eV of the gap. At 600 and 900 K it is still rising at one of those limits."]}, "run_times": {"this_property": ["r²SCAN+SOC single point with band energies, 4 runs (32 atoms, 3×3×3 k-mesh): from 17 s (bands at 6 k-points) to 67 s (bands at 62 k-points) on 16 vCPUs (AMD EPYC), summing to 2.2 min.", "Gaussian-process model of a hybrid's correction to the bands, 3 runs: 2 s each on 4 vCPUs (AMD EPYC), summing to 6 s.", "HSE06+SOC single point with band energies, 5 runs (32 atoms, 3×3×3 k-mesh, bands at 6 k-points, light settings): 3.9 to 5.2 min each on 16 vCPUs (AMD EPYC), summing to 23 min.", "BoltzTraP2, band interpolation and Boltzmann transport (32 atoms, 21 bands, 48 irreducible k-points): 7 s on 4 vCPUs (AMD EPYC).", "BoltzTraP2, band interpolation and search for valleys (32 atoms, 21 bands, 48 irreducible k-points): 3 s on 4 vCPUs (AMD EPYC).", "Together these used 6.7 vCPU-hours."]}}